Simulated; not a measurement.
{"formula": "CrRh2Ir", "space_group": "P4/mmm", "property": "magnetic moments under pressure", "method": {"name": "r²SCAN, from cells of slightly less and more volume with the shape and atoms relaxed, at 0 K", "program": "dft", "known_error": "In our tests of r²SCAN on three strongly magnetic metals, the net moment's fall with pressure was within 12% of the measured one in two of them, but three times too small in YFe₂, and in 29 crystals whose d ln m/d ln V was 1 or more, another meta-GGA found no magnetic order in half, and typically differed by a factor of two in the rest."}, "notes": ["The values leave out spin–orbit coupling.", "The remaining notes are on the crystal's structure and ground state.", "r²SCAN puts the magnetic metals Cr, Fe and Co too low in energy beside many of their compounds, so one that has been made can seem unstable, most of all where that element is among its competing phases.", "r²SCAN can give a metal moments that are too large, or that the real one lacks, and can choose the wrong order."], "caution": "The crystal's structure or ground state is in some doubt; see the notes after the results.", "values": {"log_moment_slope_with_log_volume": 1.53, "hydrostatic_bulk_modulus_GPa": 259}, "structure": {"cell": {"a": 3.785, "c": 3.807}, "sites": [["Cr", "1a", 0, 0, 0], ["Rh", "2e", 0, 0.5, 0.5], ["Ir", "1c", 0.5, 0.5, 0]], "relaxed_in": "r²SCAN", "starting_structure": "a calculated one from the Open Quantum Materials Database"}, "ground_state": {"method": "r²SCAN", "program": "dft", "energy_above_hull_meV_per_atom": 6, "magnetic_order": "antiferromagnetic", "kind_of_order_is_decided_in_this_method": false}, "notes_on_the_results": {"notes": ["With 2% less and more volume (steps of 0.02 in ln V), and the shape and atoms relaxed, in the same magnetic order, the pressure changes by +5.42 and −4.94 GPa, which is a bulk modulus of 259 GPa. Each 1% of volume changes a by 0.35% and c by 0.31%.", "The integral of the spin density's size, which is 0.85 μB per atom, changes by −3.20% when squeezed and by +2.92% when stretched, so d ln m/d ln V is 1.53.", "The remaining notes are on the crystal's structure and ground state.", "The magnetic order is undecided, since the lowest states are too close to rank with confidence."]}, "run_times": {"this_property": ["r²SCAN relaxation in a fixed cell, 5 runs (8 atoms, 9×9×9 k-mesh, spin-polarised, 1 step): 9 to 13 s each on 16 vCPUs (AMD EPYC), summing to 55 s."]}}